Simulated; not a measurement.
{"material": "Ruddlesden–Popper Sr₃Ti₂O₇ with 1 Zr for Ti in 2 formula units, stress-free", "wanted": "its permittivity, soft modes and gap, as a capacitor's dielectric", "series": ["Ruddlesden–Popper Sr₃Ti₂O₇ with n times 1 Zr for Ti, in the lowest arrangement found, stress-free: the share changes", "Ruddlesden–Popper Sr₃Ti₂O₇ with 1 M for Ti in 2 formula units, stress-free: M changes"], "method": "Plane-wave PAW DFT in VASP 6.6.1 (a patched build, r10), at 0 K and without spin, in a neutral periodic cell, Sr₆Ti₃ZrO₁₄. It has a cutoff of 600 eV, mostly the GW potentials, a correction for Pulay stress, and 16 k-points, moved a quarter of a step off Γ. The learned potential PET-MAD searched for distortions from 34 shaken starts, and PBEsol relaxed its lowest minimum. Each functional relaxed the atoms and the lattice itself, and went on downhill wherever a vibration at Γ was unstable, alone or with a strain, whose stiffness was taken from the learned potential. So only distortions with this cell's period were tried. Force constants are by central differences: along all 69 directions in PBEsol, and along the soft and polar ones (15 in r²SCAN+rVV10 and 17 in the LDA) in the others, with PBEsol's between the rest. Optical permittivities and Born charges are by perturbation theory, which VASP doesn't have for meta-GGAs. So each permittivity that is labelled r²SCAN+rVV10 has that functional's structure and forces, but PBEsol's optical part and Born charges on that structure. For fields of 1 MV/cm, the atoms are relaxed at fixed strain under the field's forces on their zero-field Born charges, with the symmetry that the field leaves. Gaps are on a finer mesh through Γ. A hybrid's is for the r²SCAN+rVV10 structure, as PBEsol's gap there plus the hybrid's change from it on a coarse mesh. The dielectric-dependent hybrid is PBE0 with its share of exact exchange set to 1 over PBEsol's mean optical permittivity there.", "definitions": "Permittivities are relative and at fixed strain, for one domain with classical ions at 0 K, and have no part from moving walls, hopping defects or carriers. a, b and c are the conventional axes of the ideal Ruddlesden–Popper structure, as this cell deforms them. Where it shears them, values along a, b and c are along the three perpendicular directions that lie nearest to them. A mean is a third of the trace. A numerical range is for every force constant being 0.1 eV/Å² stiffer or softer, and a permittivity is given as over a value where a direction that carries a dipole is too flat to resolve. The permittivity between two fields is the change in electric displacement over the change in field, each applied to the relaxed cell. An axis's soft mode is the lowest transverse vibration that gives at least a tenth of the ions' permittivity along it, or else the one that gives most. Where several give about a tenth, a slight change in the forces can change which that is. A negative frequency is an imaginary one. A polar distortion is one that allows a polarisation which the ions on their ideal sites wouldn't, and may be only a dopant's off-centring. Shifts are from the nearest ideal sites, less the anions' mean shift. Their polarisation has no part from the electrons, and includes that of the atoms that move around a dopant or vacancy, which isn't ferroelectricity. Space groups hold within 0.012 Å, and coordinations are Hoppe's effective ones. A cell's framework is the bonds of the cations on Ti's sites, up to 1.3 times each one's mean length. The cell counts as its phase while it keeps most of the ideal framework's bonds, gains few others, and keeps roughly its shape, so it may be tilted, distorted, or rebuilt around a dopant.", "known_errors": ["Against measurements, where the first method is judged by marks that were set beforehand. In these checks alone, a cell with any polar distortion counts as having a 1/ε of 0, since none of the measured crystals is ferroelectric.", "1/ε of titanates and KTaO₃ at room temperature, in r²SCAN+rVV10, PBEsol and the LDA: 5 values are off by a mean 46%, 61% and 32%, or with signs −43%, −61% and −12% (mark 20%). That misses. Scored again afterwards, with each polar cell's own permittivity: 5 values are off by a mean 36%, 42% and 32%, or with signs −33%, −41% and −12%.", "1/ε of rutile, titanates and BaZrO₃ under 50 K, in r²SCAN+rVV10, PBEsol and the LDA: 6 values are off by a mean 32%, 49% and 31%, or with signs −27%, −49% and −2.7% (mark 20%). That misses.", "1/ε between undoped oxides or their axes, in r²SCAN+rVV10, PBEsol and the LDA: 20 changes are off by 23%, 24% and 26% of their mean size (mark 50%); the sign is right in 20, 20 and 20 of 20 (mark 80%). That passes. Scored again afterwards, with each polar cell's own permittivity: 20 changes are off by 24%, 26% and 26% of their mean size; the sign is right in 20, 19 and 20 of 20.", "1/ε with doping or alloying, in rutile, perovskites and MgO, where Al in rutile has only a sign, in r²SCAN+rVV10, PBEsol and the LDA: 7 changes are off by 132%, 122% and 136% of their mean size (mark 50%); the sign is right in 8, 5 and 7 of 10 (mark 80%). That misses. Scored again afterwards, with each polar cell's own permittivity: 7 changes are off by 62%, 72% and 63% of their mean size; the sign is right in 8, 6 and 7 of 10.", "Whether a crystal, alloy or strained film is ferroelectric when cold, in r²SCAN+rVV10, PBEsol and the LDA: it's right in 17, 15 and 17 of 19 (mark 80%). That passes.", "SrTiO₃'s permittivity between ±1 MV/cm at room temperature, from a fit that is probably extrapolated, and which of two directions in rutile a field lowers more, in r²SCAN+rVV10, PBEsol and the LDA: 1 value is off by 39%, 54% and 17%, or with signs 39%, 54% and 17% (mark 30%); the sign is right in 1, 1 and 1 of 1 (mark 100%). That misses.", "Undoped oxides' soft modes at room temperature, in r²SCAN+rVV10, PBEsol and the LDA: 11 values are off by a mean 17%, 27% and 15%, or with signs −14%, −27% and −9% (mark 15%). That misses.", "Undoped oxides' lattice constants at room temperature, in r²SCAN+rVV10, PBEsol and the LDA: 12 values are off by a mean 0.2%, 0.3% and 1.2%, or with signs −0.2%, −0.3% and −1.2% (mark 0.5%). That passes.", "Undoped oxides' optical permittivity, which for the first method is PBEsol's on its structure, in r²SCAN+rVV10, PBEsol and the LDA: 7 values are off by a mean 15%, 16% and 15%, or with signs 15%, 16% and 15% (mark 10%). That misses.", "Undoped oxides' gaps, mostly optical ones, in HSE06, the dielectric-dependent hybrid, r²SCAN+rVV10, PBEsol and the LDA: 18 values are off by a mean 8%, 6%, 29%, 42% and 40%, or with signs −2.6%, 3.0%, −29%, −42% and −40% (mark 10%); 11 changes are off by 38%, 20%, 38%, 48% and 43% of their mean size (mark 50%); the sign is right in 10, 11, 10, 9 and 10 of 11 (mark 80%). That passes.", "A ferroelectric cell's permittivity is that of one frozen domain. So a dopant or strain that makes it more polar can lower it here, and yet raise it at room temperature, by bringing the Curie point nearer. No such permittivity has a check against measurements.", "A finer k-mesh moved a soft mode's force constant by up to 0.1 eV/Å² in rutile, anatase and SrTiO₃, which is about 3% of a permittivity of 100, and 30% of one of 1,000. Equivalent axes can differ by as much. Four cases were repeated whole on finer meshes, which moved their gaps by under 1%.", "In the first 63 repeats in Quantum ESPRESSO, with other potentials, PBEsol's 1/ε differed by a median 3%. Soft crystals differed more: KTaO₃'s permittivity was about 330 here and 2,500 there, and BaO's 109 and 75.", "A doped cell is one arrangement, and not an average over them. So the arrangement, and the cell's shape, can decide the sign of a change, and of a trend with the share.", "The learned potential slightly favours polar forms. Of the first 135 cells that were searched again from another seed, two ended lower, by 1 and 4 meV per formula unit. "], "doubts": ["Some of these results are doubtful; see the notes after them."], "static_permittivity_along_a_b_c": {"r²SCAN+rVV10": [195, 195, 27.1], "LDA": [134, 135, 25.7]}, "mean_static_permittivity": {"r²SCAN+rVV10": 139, "LDA": 98.3}, "principal_static_permittivities": {"r²SCAN+rVV10": [27.1, 194, 197], "LDA": [25.7, 131, 138]}, "optical_permittivity_along_a_b_c": {"LDA": [5.21, 5.21, 5.04]}, "its_share_of_the_ions'_permittivity": {"r²SCAN+rVV10": [0.1, 0.23, 0.22], "LDA": [0.14, 0.27, 0.13]}, "gap_eV": {"r²SCAN+rVV10": 2.42, "LDA": 2.01, "HSE06": 3.54, "dielectric-dependent hybrid": 3.77}, "dielectric-dependent_hybrid's_share_of_exact_exchange": 0.194, "space_group": {"r²SCAN+rVV10": "C2, whose arrangement is itself polar", "PBEsol": "C2, whose arrangement is itself polar", "LDA": "C2, whose arrangement is itself polar"}, "a_b_c_A": {"r²SCAN+rVV10": [3.927, 3.927, 20.635], "LDA": [3.88, 3.881, 20.414]}, "angles_deg": {"r²SCAN+rVV10": [90.0, 90.0, 90.0], "LDA": [90.0, 90.0, 90.0]}, "volume_per_formula_unit_A3": {"r²SCAN+rVV10": 159.11, "LDA": 153.68}, "mean_polar_shift_of_Ti_along_a_b_c_A": {"r²SCAN+rVV10": [0.0, 0.0, -0.007], "LDA": [0.0, 0.0, -0.008]}, "polarisation_of_the_ions'_shifts_by_formal_charges_uC_per_cm2": {"r²SCAN+rVV10": 1.4, "LDA": 1.7}, "mean_angle_at_the_anions_that_join_octahedra_deg": {"r²SCAN+rVV10": 171.3, "LDA": 170.1}, "what_explains_them_in_r²SCAN+rVV10": {"by_element": {"Sr": {"mean_bond_A": 2.688, "shortest_bond_A": 2.449, "coordination": 9.1, "largest_shift_A": 0.12}, "Zr": {"mean_bond_A": 2.067, "shortest_bond_A": 2.057, "coordination": 6.0, "largest_shift_A": 0.03}, "Ti": {"mean_bond_A": 1.958, "shortest_bond_A": 1.929, "coordination": 6.0, "largest_shift_A": 0.07}, "O": {"largest_shift_A": 0.35}}, "framework's_bonds": {"ideal": 24, "lost": 0, "new": 0}, "valence_edge": {"over_the_mean_potential_at_the_oxygen_cores_eV": 121.89, "elements'_shares": {"O": 0.98}}, "conduction_edge": {"over_the_mean_potential_at_the_oxygen_cores_eV": 124.3, "elements'_shares": {"Ti": 0.95}}}, "changes": {"from": "Ruddlesden–Popper Sr₃Ti₂O₇, stress-free", "1000 over the mean static permittivity": {"r²SCAN+rVV10": -2.7, "LDA": -1.0, "methods_agree_on_the_sign": "yes", "note": "In PBEsol this change is only an estimate, since a direction in this cell is too flat to resolve. With a force constant of 0.02 eV/Å² there, 1000 over that cell's permittivity is 3.2, but it could be from 0 to 4.9."}, "the permittivity between fields of ±1 MV/cm along the most polarisable axis": {"r²SCAN+rVV10": -7.0, "LDA": -6.2, "methods_agree_on_the_sign": "yes"}, "the gap, in eV": {"r²SCAN+rVV10": 0.07, "LDA": 0.1, "HSE06": 0.07, "dielectric-dependent hybrid": 0.16, "methods_agree_on_the_sign": "yes"}}, "r²SCAN+rVV10_structure": {"cell_A": [[3.927, 3.927, 0.0], [3.927, -3.927, 0.0], [-1.963, -1.964, -10.318]], "fractional_positions": {"Sr": "0.1823 0.5000 0.3647; 0.0037 0.5000 0.0074; 0.6836 0.0000 0.3672; 0.3108 0.0000 0.6217; 0.5038 0.0000 0.0076; 0.8116 0.5000 0.6232", "Zr": "0.4030 0.5000 0.8060", "Ti": "0.0966 0.0000 0.1933; 0.9016 0.0000 0.8032; 0.5992 0.5000 0.1984", "O": "0.1030 0.2850 0.8091; 0.1892 0.8015 0.8086; 0.3013 0.5000 0.6026; 0.3508 0.2468 0.1940; 0.6194 0.1985 0.8086; 0.1920 0.0000 0.3839; 0.8062 0.0000 0.6125; 0.0018 0.0000 0.0036; 0.3443 0.7468 0.1939; 0.7061 0.7150 0.8091; 0.8432 0.7532 0.1940; 0.8496 0.2532 0.1939; 0.6929 0.5000 0.3859; 0.5038 0.5000 0.0077"}}, "notes_on_the_results": {"doubts": ["In PBEsol a vibration that carries a dipole is so soft that the static permittivity along b (the most polarisable axis in PBEsol) is uncertain by more than 20%.", "The functionals differ more than twofold on the static permittivity along b (the most polarisable axis in PBEsol).", "In r²SCAN+rVV10, PBEsol and the LDA the cell is polar, so its permittivity may be a frozen ferroelectric's, and far from that at room temperature.", "In PBEsol and the LDA a vibration is so flat that the space group, and the directions of any tilts or polarisation, aren't settled."]}, "run_times": ["a search with the learned potential PET-MAD (24 atoms): 127 s on 16 vCPUs (AMD EPYC).", "PBEsol relaxation in VASP, 2 runs (24 atoms): 241 to 321 s each on 16 vCPUs (AMD EPYC, Intel Xeon).", "PBEsol forces on displaced atoms in VASP, 8 runs (24 atoms): 744 to 1,474 s each on 16 vCPUs (AMD EPYC, Intel Xeon).", "r²SCAN+rVV10 relaxation in VASP (24 atoms): 1,932 s on 16 vCPUs (AMD EPYC).", "PBEsol permittivity and Born charges by perturbation theory in VASP, 2 runs (24 atoms): 810 to 1,469 s each on 16 vCPUs (AMD EPYC, Intel Xeon).", "r²SCAN+rVV10 forces on displaced atoms in VASP, 7 runs (24 atoms): 604 to 1,023 s each on 16 vCPUs (AMD EPYC, Intel Xeon).", "r²SCAN+rVV10 relaxation under constant forces in VASP, 2 runs (24 atoms): 1,126 to 1,678 s each on 16 vCPUs (AMD EPYC).", "r²SCAN+rVV10 levels on a fine mesh in VASP (24 atoms): 256 s on 16 vCPUs (AMD EPYC).", "PBEsol relaxation under constant forces in VASP (24 atoms): 922 s on 16 vCPUs (AMD EPYC).", "PBEsol levels on a fine mesh in VASP, 2 runs (24 atoms): 198 to 288 s each on 16 vCPUs (AMD EPYC, Intel Xeon).", "LDA relaxation in VASP (24 atoms): 422 s on 16 vCPUs (AMD EPYC).", "LDA forces on displaced atoms in VASP, 4 runs (24 atoms): 414 to 947 s each on 16 vCPUs (AMD EPYC, Intel Xeon).", "LDA permittivity and Born charges by perturbation theory in VASP (24 atoms): 1,052 s on 16 vCPUs (AMD EPYC).", "LDA relaxation under constant forces in VASP (24 atoms): 569 s on 16 vCPUs (AMD EPYC).", "LDA levels on a fine mesh in VASP (24 atoms): 230 s on 16 vCPUs (AMD EPYC).", "HSE06 single point in VASP (24 atoms): 659 s on 32 vCPUs (AMD EPYC).", "dielectric-dependent hybrid single point in VASP (24 atoms): 788 s on 32 vCPUs (AMD EPYC)."]}